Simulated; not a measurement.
{"formula": "GaP", "crystal": "GaP", "space_group": "F-43m", "property": "how much a point defect lowers the lattice thermal conductivity", "of": {"defect": "Si on Ga's site", "site": "4a (0, 0, 0)", "charge": 1, "unpaired_electrons": 0, "guest's_distance_from_that_site_in_r²SCAN_Å": 0.0, "masses_amu": {"Si": 28.1, "Ga": 69.7}, "1e20_per_cm3_as_percent_of_the_atoms": 0.2}, "series": ["Defects on Ga's site in GaP, at a charge of +1, as scatterers of heat", "Si on Ga's site in GaP, at each charge, as a scatterer of heat", "Si on Ga's site in different crystals, at a charge of +1, as a scatterer of heat"], "method": {"programs": "VASP 6.6.1 for the forces, phono3py 4.13 for three-phonon scattering and the Boltzmann equation, FourPhonon 1.3 for four-phonon scattering, and our own scripts for the sum over the three lowest branches, isotope scattering (by Tamura's formula), relaxations, force constants and T-matrix", "steps": ["The defect's spin and starting structure were taken from a separate search of ours in VASP, among several structures. By that search's energies in r²SCAN, set against HSE06's band edges, this is its stable charge for Fermi levels from 0 to 2.01 eV above the valence-band top, in a gap of 2.26 eV.", "It was relaxed in r²SCAN in supercells of 64 and 216 sites, and from r²SCAN's structure in HSE06 and in PBEsol in 64, each at that method's own lattice constants, in a uniform background charge. Since one k-point can distort a defect in the small supercell, r²SCAN relaxed it there with 4 symmetric ones, and the force that one alone then leaves was taken out of the other two methods' relaxations. Its distances and stretching constants are given for the large supercell in r²SCAN, and for the small one in the other two.", "In each of those, force constants were calculated for the guest and its first neighbours, and for any far-moved or spin-bearing atoms and their neighbours, by moves of ±0.02 Å, with symmetry used for equivalent atoms. In r²SCAN's small supercell that was done for the nearest 17 atoms, out to about the second neighbours, and every method takes the outer ones' part from there. HSE06 and PBEsol take the change from the small supercell to the large one from r²SCAN. Further out, to about 11 Å, the change in the force constants comes from the defect's strain and the pure crystal's third-order constants.", "Each phonon's rate of scattering is the T-matrix's, which holds to all orders for one defect in an endless crystal (after Mingo and others, 2010). It's averaged over the defect's orientations, multiplied by the concentration, and added to the phonon's other rates. A rate that is given for a frequency is a weighted mean over the phonons within about 12% of it, each scaled to it as the fourth power (or within about 20% and as the square, for the pure crystal's). So near a sharp resonance it can be far from the rate at that very frequency. Mass and bonds interfere, so their separate parts don't add up to the whole. A resonance here is a frequency at which one scattering channel's phase shift rises through an odd multiple of π/2, where that channel scatters as strongly as it can. It may be sharp or very broad, and is counted only if the shift goes on by at least 0.1π before it falls back. The shifts are found with the crystal's spectrum smoothed over about 0.2% of its highest frequency, so a resonance that needs a sharper feature of that spectrum, such as a flat band's edge, isn't counted. In 200 tests on coarser grids of frequencies and wavevectors, 96% gave the same result within 3%. In the others the lowest resonance moved by up to 60%, or was found on only one grid.", "The pure crystal was relaxed in each method, at 0 K and with no thermal expansion. HSE06's was relaxed in r²SCAN with the hybrid's change in the forces and stress added, as found in a supercell of 64 atoms.", "Its harmonic force constants come from moving each atom by ±0.02 Å, in r²SCAN in a supercell of 216 atoms. HSE06's and PBEsol's are those, plus the method's own difference from r²SCAN in 64 atoms. Each supercell has one k-point, away from Γ, and a cutoff of 420 eV. The host's Ga has its d shell in the PAW core. The dipoles' long-range part has VASP's Born charges in PBEsol, and the electronic permittivity in r²SCAN from our DFT code. It's multiplied by 1.02 in HSE06 and 0.89 in PBEsol, as fitted to their distant force constants.", "Its third- and fourth-order constants were fitted to the forces in small, randomly shaken supercells, in r²SCAN and in PBEsol. HSE06 has no fit of its own. It takes r²SCAN's, with the third order multiplied by 1.01, the ratio of the two methods' cubic forces in one shaken supercell.", "The conductivity is the lattice's alone, with three-phonon, four-phonon and natural isotope scattering, and is a mean over directions unless one is named. Relaxation times were summed over a mesh of 29,791 wavevectors, except in the three lowest branches, which our own script summed over 6,000 distinct ones that crowd towards Γ. There the three- and four-phonon rates are interpolated, with the three-phonon ones near Γ calculated on meshes two and four times as fine. For longer waves than were calculated, both are taken to fall as the square of the frequency. What the full solution of the Boltzmann equation adds to the relaxation times' result was taken from a mesh of 9,261 wavevectors, and the tunnelling between branches was added."], "known_error": "This method missed our pass mark against measurements at 300 K. For 11 impurities that give few free carriers, r²SCAN's added thermal resistivity is typically off by a factor of 1.6, either way, where the mark was 1.5. The worst three are off by 2.5 to 3, and the conductivity itself typically by 22%. Of 21 pairs of their samples that differ clearly, 15 are in the right order. A twelfth impurity gave no result. It's much worse for dopants that give free carriers. For five in Si, 3C-SiC and GaN, the measured added resistivity is typically four times r²SCAN's, and can be far more, probably because the carriers' own scattering is left out. So these values aren't those of a crystal with that many free carriers. The change in the force constants is cut off beyond the nearest atoms, in every method alike. Against r²SCAN's own forces for a frozen sound wave, on ten dopants, that put the bonds' part of the scattering off by about 10% in the middle of the acoustic band, and by a typical factor of 1.5 (2.7 at worst) at the lowest frequencies tested, either way. Against published calculations of 12 defects, r²SCAN's added resistivity is within 40% for nine. For three shallow dopants it's about two to four times smaller than theirs, which we haven't explained."}, "results": {"r²SCAN": {"mean_conductivity_at_300_K_without_free_carriers_W_per_m_K": {"pure": 103, "1e17 per cm³": 103, "1e18 per cm³": 102, "1e19 per cm³": 97.6, "1e20 per cm³": 72.0, "1e21 per cm³": 31.7}, "defects_per_cm3_that_lower_it_by": {"a tenth": 2.2e+19, "half": 2.9e+20}, "with_1e20_defects_per_cm3": {"fall_at_300_K_percent": 30, "added_thermal_resistivity_at_300_K_m_K_per_kW": 4.1, "conductivity_at_300_K_with_part_of_the_scattering_W_per_m_K": {"the change of mass alone": 78.4, "the change of the bonds alone": 89.1}, "other_conductivities_W_per_m_K": {"at 200 K": {"pure": 173, "with_defects": 107}, "at 400 K": {"pure": 71.1, "with_defects": 54.1}, "at 600 K": {"pure": 42.1, "with_defects": 35.3}, "with boundaries that limit free paths to 20 nm, at 300 K": {"pure": 8.03, "with_defects": 6.93}, "with boundaries that limit free paths to 100 nm, at 300 K": {"pure": 22.3, "with_defects": 17.2}, "with boundaries that limit free paths to 1000 nm, at 300 K": {"pure": 58.9, "with_defects": 41.6}}, "below_which_half_of_the_heat_is_carried_by_relaxation_times_at_300_K": {"frequency_THz": {"pure": 2.1}, "free_path_nm": {"pure": 770}}, "mean_scattering_rates_of_phonons_at_300_K_per_ns": {"0.5 THz": {"by_the_defects": 0.004, "by_their_mass_alone": 0.0032, "by_their_bonds_alone": 0.00074, "in_the_pure_crystal": 0.77}, "1 THz": {"by_the_defects": 0.071, "by_their_mass_alone": 0.054, "by_their_bonds_alone": 0.012, "in_the_pure_crystal": 5.0}, "1.5 THz": {"by_the_defects": 0.42, "by_their_mass_alone": 0.3, "by_their_bonds_alone": 0.082, "in_the_pure_crystal": 3.6}, "2 THz": {"by_the_defects": 1.8, "by_their_mass_alone": 1.2, "by_their_bonds_alone": 0.54, "in_the_pure_crystal": 3.9}, "3 THz": {"by_the_defects": 18, "by_their_mass_alone": 11, "by_their_bonds_alone": 11, "in_the_pure_crystal": 28}, "4 THz": {"by_the_defects": 64, "by_their_mass_alone": 46, "by_their_bonds_alone": 20, "in_the_pure_crystal": 160}}}, "lowest_resonance": "none up to 4.2 THz, below which over 90% of the pure crystal's heat is carried", "the_guest's_neighbours": [{"to": "4 P", "distance_Å": 2.28, "stretching_constant_eV_per_Å2": 7.1}], "Ga's_neighbours_in_the_pure_crystal": [{"to": "4 P", "distance_Å": 2.37, "stretching_constant_eV_per_Å2": 6.4}], "principal_stiffnesses_against_moving_that_atom_alone_eV_per_Å2": {"Si": [14.1, 14.1, 14.1], "Ga in the pure crystal": [10.9, 10.9, 10.9]}}, "HSE06": {"mean_conductivity_at_300_K_without_free_carriers_W_per_m_K": {"pure": 113, "1e17 per cm³": 113, "1e18 per cm³": 112, "1e19 per cm³": 107, "1e20 per cm³": 77.3, "1e21 per cm³": 33.4}, "defects_per_cm3_that_lower_it_by": {"a tenth": 2e+19, "half": 2.7e+20}, "with_1e20_defects_per_cm3": {"fall_at_300_K_percent": 32, "added_thermal_resistivity_at_300_K_m_K_per_kW": 4.1, "conductivity_at_300_K_with_part_of_the_scattering_W_per_m_K": {"the change of mass alone": 84.6, "the change of the bonds alone": 96.9}, "other_conductivities_W_per_m_K": {"at 200 K": {"pure": 189, "with_defects": 114}, "at 400 K": {"pure": 78.3, "with_defects": 58.3}, "at 600 K": {"pure": 46.7, "with_defects": 38.5}, "with boundaries that limit free paths to 20 nm, at 300 K": {"pure": 8.41, "with_defects": 7.18}, "with boundaries that limit free paths to 100 nm, at 300 K": {"pure": 23.6, "with_defects": 17.8}, "with boundaries that limit free paths to 1000 nm, at 300 K": {"pure": 63.2, "with_defects": 43.7}}, "below_which_half_of_the_heat_is_carried_by_relaxation_times_at_300_K": {"frequency_THz": {"pure": 2.1}, "free_path_nm": {"pure": 840}}, "mean_scattering_rates_of_phonons_at_300_K_per_ns": {"0.5 THz": {"by_the_defects": 0.0039, "by_their_mass_alone": 0.0031, "by_their_bonds_alone": 0.00077, "in_the_pure_crystal": 0.75}, "1 THz": {"by_the_defects": 0.069, "by_their_mass_alone": 0.052, "by_their_bonds_alone": 0.013, "in_the_pure_crystal": 4.4}, "1.5 THz": {"by_the_defects": 0.41, "by_their_mass_alone": 0.29, "by_their_bonds_alone": 0.083, "in_the_pure_crystal": 3.4}, "2 THz": {"by_the_defects": 1.7, "by_their_mass_alone": 1.1, "by_their_bonds_alone": 0.51, "in_the_pure_crystal": 3.5}, "3 THz": {"by_the_defects": 18, "by_their_mass_alone": 11, "by_their_bonds_alone": 10, "in_the_pure_crystal": 24}, "4 THz": {"by_the_defects": 65, "by_their_mass_alone": 46, "by_their_bonds_alone": 21, "in_the_pure_crystal": 120}}}, "lowest_resonance": "none up to 4.2 THz, below which over 90% of the pure crystal's heat is carried", "the_guest's_neighbours": [{"to": "4 P", "distance_Å": 2.29, "stretching_constant_eV_per_Å2": 7.5}], "Ga's_neighbours_in_the_pure_crystal": [{"to": "4 P", "distance_Å": 2.37, "stretching_constant_eV_per_Å2": 6.7}], "principal_stiffnesses_against_moving_that_atom_alone_eV_per_Å2": {"Si": [14.7, 14.7, 14.7], "Ga in the pure crystal": [11.3, 11.3, 11.3]}}, "PBEsol": {"mean_conductivity_at_300_K_without_free_carriers_W_per_m_K": {"pure": 98.3, "1e17 per cm³": 98.2, "1e18 per cm³": 97.7, "1e19 per cm³": 93.1, "1e20 per cm³": 67.8, "1e21 per cm³": 30.6}, "defects_per_cm3_that_lower_it_by": {"a tenth": 2e+19, "half": 2.9e+20}, "with_1e20_defects_per_cm3": {"fall_at_300_K_percent": 31, "added_thermal_resistivity_at_300_K_m_K_per_kW": 4.6, "conductivity_at_300_K_with_part_of_the_scattering_W_per_m_K": {"the change of mass alone": 74.0, "the change of the bonds alone": 83.4}, "other_conductivities_W_per_m_K": {"at 200 K": {"pure": 168, "with_defects": 102}, "at 400 K": {"pure": 66.4, "with_defects": 50.2}, "at 600 K": {"pure": 38.3, "with_defects": 32.1}, "with boundaries that limit free paths to 20 nm, at 300 K": {"pure": 8.13, "with_defects": 6.91}, "with boundaries that limit free paths to 100 nm, at 300 K": {"pure": 22.0, "with_defects": 16.6}, "with boundaries that limit free paths to 1000 nm, at 300 K": {"pure": 56.3, "with_defects": 38.9}}, "below_which_half_of_the_heat_is_carried_by_relaxation_times_at_300_K": {"frequency_THz": {"pure": 2.0}, "free_path_nm": {"pure": 760}}, "mean_scattering_rates_of_phonons_at_300_K_per_ns": {"0.5 THz": {"by_the_defects": 0.0049, "by_their_mass_alone": 0.0039, "by_their_bonds_alone": 0.00097, "in_the_pure_crystal": 0.88}, "1 THz": {"by_the_defects": 0.089, "by_their_mass_alone": 0.067, "by_their_bonds_alone": 0.016, "in_the_pure_crystal": 3.4}, "1.5 THz": {"by_the_defects": 0.57, "by_their_mass_alone": 0.39, "by_their_bonds_alone": 0.12, "in_the_pure_crystal": 3.5}, "2 THz": {"by_the_defects": 2.8, "by_their_mass_alone": 1.6, "by_their_bonds_alone": 1.1, "in_the_pure_crystal": 5.6}, "3 THz": {"by_the_defects": 31, "by_their_mass_alone": 20, "by_their_bonds_alone": 21}, "4 THz": {"by_the_defects": 65, "by_their_mass_alone": 53, "in_the_pure_crystal": 110}}}, "lowest_resonance": "none up to 4 THz, below which over 90% of the pure crystal's heat is carried", "the_guest's_neighbours": [{"to": "4 P", "distance_Å": 2.29, "stretching_constant_eV_per_Å2": 7.0}], "Ga's_neighbours_in_the_pure_crystal": [{"to": "4 P", "distance_Å": 2.37, "stretching_constant_eV_per_Å2": 6.5}], "principal_stiffnesses_against_moving_that_atom_alone_eV_per_Å2": {"Si": [13.5, 13.5, 13.5], "Ga in the pure crystal": [10.6, 10.6, 10.6]}}}, "structure": {"host": {"cell_in_Å": {"r²SCAN": {"a": 5.467}, "HSE06": {"a": 5.463}, "PBEsol": {"a": 5.474}}, "sites_in_r²SCAN": [["Ga", "4a", 0.0, 0.0, 0.0], ["P", "4c", 0.25, 0.25, 0.25]], "starting_structure": "a measured one from the Crystallography Open Database"}, "the_guest's_place_in_r²SCAN_as_fractions_of_the_cell": [0.0, 0.0, 0.0], "nearby_atoms_in_r²SCAN_in_Å_from_the_guest_with_x_along_a_and_y_in_the_plane_of_a_and_b": [["Si", 0.0, 0.0, 0.0], ["P", 1.32, 1.32, 1.32], ["P", -1.32, -1.32, 1.32], ["P", -1.32, 1.32, -1.32], ["P", 1.32, -1.32, -1.32], ["Ga", 2.73, 2.73, -0.03], ["Ga", -2.73, -2.73, -0.03], ["Ga", -2.73, -0.03, -2.73], ["Ga", 0.03, 2.73, -2.73], ["Ga", 2.73, -0.03, 2.73], ["Ga", 0.03, -2.73, 2.73], ["Ga", 2.73, -2.73, 0.03], ["Ga", -0.03, -2.73, -2.73], ["Ga", 2.73, 0.03, -2.73], ["Ga", -2.73, 2.73, 0.03], ["Ga", -2.73, 0.03, 2.73], ["Ga", -0.03, 2.73, 2.73]]}, "notes": {"on all the methods": ["These values are for this defect alone, spread at random, with no clusters or precipitates. The higher concentrations may be far more than the crystal can dissolve.", "A charged defect comes with free carriers or with other defects that balance its charge, and their own scattering is left out, as is any heat that carriers conduct. For a shallow dopant, the free carriers can scatter more than the dopant does.", "The charge's pull on the ions is included only within the supercell. In 16 tests in r²SCAN, carrying it on to 11 Å by Coulomb's law typically raised the added resistivity by about 10% (from −4 to +21%), so it's probably a little low here, unless other charges screen that pull. The rates at the lowest frequencies typically rose by half, and at most nearly threefold, while some others fell. In 56 more tests it moved the lowest resonance by over 10% in about a tenth, and at most by a factor of two.", "Spin–orbit coupling is left out.", "In r²SCAN, the added resistivity at 1e20 per cm³ changes by under 0.1% without the finest mesh of wavevectors, by relaxation times, and by 7.4% if the second neighbours' own force constants come from the strain alone.", "The pure crystal's own force constants and scattering rates were calculated once beforehand, in 113 core-hours, which the runs below leave out.", "VASP prints its BRMIX warning once in a charged cell's first, rough run, since that starts from neutral atoms' density. That one is harmless."]}, "run_times": ["r²SCAN relaxation in VASP, 2 runs (64 to 216 atoms): 234 to 651 s each on 32 vCPUs (AMD EPYC).", "r²SCAN relaxation in VASP (64 atoms): 56 s on 16 vCPUs (AMD EPYC).", "r²SCAN force constants in VASP (64 atoms): 510 s on 16 vCPUs (AMD EPYC).", "the change in the force constants, and the supercell's stability, 4 runs: 1 to 2 s each on 4 vCPUs (AMD EPYC, Intel Xeon).", "r²SCAN force constants in VASP, 2 runs (216 atoms): 793 to 1,026 s each on 32 vCPUs (Intel Xeon).", "the T-matrix, and the Boltzmann equation in phono3py, 3 runs: 319 to 599 s each on 16 vCPUs (AMD EPYC, Intel Xeon).", "the scattering's phase shifts, for any resonances, 3 runs: 87 to 139 s each on 16 vCPUs (AMD EPYC).", "HSE06 relaxation in VASP (64 atoms): 260 s on 16 vCPUs (AMD EPYC).", "HSE06 force constants in VASP (64 atoms): 1,831 s on 16 vCPUs (AMD EPYC).", "PBEsol relaxation in VASP (64 atoms): 65 s on 16 vCPUs (Intel Xeon).", "PBEsol force constants in VASP (64 atoms): 150 s on 16 vCPUs (AMD EPYC)."]}